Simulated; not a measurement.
{"formula": "AgCu3S2", "space_group": "Ibam", "property": "electric field gradients and quadrupole couplings", "method": {"name": "r²SCAN", "program": "dft", "known_error": "In our tests on 74 crystals, 83 quadrupole couplings of various elements lay typically 10% from the measured ones, and within 25% four times in five, though small ones can be far off."}, "notes": ["The gradients are for atoms at rest. Vzz is the tensor's principal value of largest size. A coupling is the size of eQVzz/h, for the isotope's tabulated quadrupole moment Q (Stone, IAEA, INDC(NDS)-0833, 2021). A site's number counts its element's sites in the structure's order.", "The remaining notes are on the crystal's structure and ground state.", "r²SCAN puts Cu's and Ag's filled d levels too high, so such a compound's gap is typically 0.6 to 1.1 eV too narrow, and can close."], "caution": "Some of these results are doubtful; see the notes after them.", "values": {"sites": {"Ag": {"Vzz_1e21_V_per_m2": 5.01, "asymmetry": 0.21}, "Cu1": {"Vzz_1e21_V_per_m2": -10.7, "asymmetry": 0.19, "Vzz_axis": "towards a neighbouring S", "isotope": "63Cu", "quadrupole_coupling_size_MHz": 56.9, "highest_NQR_line_MHz": 28.6}, "Cu2": {"Vzz_1e21_V_per_m2": -9.29, "asymmetry": 0.09, "Vzz_axis": "towards a neighbouring S", "isotope": "63Cu", "quadrupole_coupling_size_MHz": 49.4, "highest_NQR_line_MHz": 24.7}, "S": {"Vzz_1e21_V_per_m2": -2.57, "asymmetry": 0.93, "isotope": "33S", "quadrupole_coupling_size_MHz": 4.31, "highest_NQR_line_MHz": 2.45}}}, "structure": {"cell": {"a": 7.308, "b": 9.159, "c": 6.811}, "sites": [["Ag", "4a", 0, 0, 0.25], ["Cu", "4d", 0.5, 0, 0], ["Cu", "8e", 0.25, 0.25, 0.25], ["S", "8j", 0.2428, 0.1091, 0]], "relaxed_in": "r²SCAN", "starting_structure": "a calculated one from the Alexandria database"}, "ground_state": {"method": "r²SCAN", "program": "dft", "energy_above_hull_meV_per_atom": 92, "magnetic_order": "none"}, "notes_on_the_results": {"notes": ["By Löwdin's projections, Cu1's d orbitals hold 9.78 electrons, and dxy + dx²−y² − (dxz + dyz)/2 − dz² is +0.16, with z along the axis of Vzz; Cu2's d orbitals hold 9.78 electrons, and dxy + dx²−y² − (dxz + dyz)/2 − dz² is +0.17, with z along the axis of Vzz. These counts move charge from anions to cations, so they compare only between sites with like neighbours, and to about 0.03 electron. A positive imbalance makes Vzz more positive, but uneven p orbitals, which aren't counted, often outweigh it.", "Where the asymmetry is near 1, Vzz's sign and axis say little."]}, "run_times": {"this_property": ["r²SCAN single point with electric field gradients (12 atoms, 192 k-points): 25 s on 4 vCPUs (AMD EPYC).", "r²SCAN single point (12 atoms, 192 k-points): 27 s on 4 vCPUs (AMD EPYC).", "Together these used 3.5 vCPU-minutes."]}}